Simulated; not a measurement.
{"formula": "Zn3Ga2Al3", "space_group": "Cmcm", "property": "orbital make-up of the electronic states", "method": {"name": "r²SCAN, with Löwdin's projections of the states", "program": "our DFT code", "known_error": "In our tests on 61 crystals, our DFT code and VASP agreed within 0.05 eV on a centre and 1 point on a share nine times in ten, but another choice of orbitals often changes a share by 10 to 60% of itself, and typically moves a centre by 0.1 eV, or by 0.3 for an early metal's d and 0.7 for a metal's p."}, "notes": ["Our DFT code projects the states on free atoms' orbitals, made orthogonal by Löwdin's method, and our own script averages over energy, so counts and shares are approximate.", "A shell's centre is the mean energy of the middle 80% of its filled states, over all its element's atoms, and its marks are the means around their 10% and 90% points. Its count includes its share of the bonds, so a formally empty shell has one too.", "In our tests against measurement (in arXiv:1505.05245 and arXiv:2007.11150), r²SCAN put the d states of Zn and Cd 1.6 to 3.2 eV too high.", "Energies are from the Fermi level, and states are counted down to −17 eV. A shell may have gaps between its marks, so its centre is a mean and needn't be a level. Weight in a distant band can pull a mark far out, and the centre too.", "Densities of states are of both spins, and are converged to about 5%, except beside narrow peaks and in dips. Those at the Fermi level are averaged over about 0.1 eV, so beside a steep edge they take in its tail.", "The rest of the states lies in shells that aren't named, such as most elements' outer s, or in no orbital, as between the atoms. Most metals' empty p shells aren't projected on, so their neighbours' counts and shares take in part of that weight."], "values": {"filled_shells": {"Zn 3d": {"electrons_per_atom": 9.9, "centre_eV": -7.85, "lower_mark_eV": -8.2, "upper_mark_eV": -7.4}, "Ga 4s": {"electrons_per_atom": 1.2, "centre_eV": -6.14, "lower_mark_eV": -10.5, "upper_mark_eV": -1.4}, "Ga 4p": {"electrons_per_atom": 2.3, "centre_eV": -4.28, "lower_mark_eV": -9.0, "upper_mark_eV": -0.9}, "Al 3p": {"electrons_per_atom": 2.4, "centre_eV": -4.25, "lower_mark_eV": -8.9, "upper_mark_eV": -0.8}}, "states_at_the_fermi_level_per_eV_per_atom": 0.32, "mean_states_per_eV_per_atom_in_ranges_from_the_fermi_level": {"−1.5 to 0 eV": 0.32, "−0.3 to 0 eV": 0.32, "0 to 0.3 eV": 0.32, "0 to 1.5 eV": 0.35}, "shares_at_the_fermi_level_percent": {"Al 3p": 35, "Ga 4p": 20, "Ga 4s": 8, "Zn 3d": 1, "the rest": 35}, "states_at_the_fermi_level_per_eV_per_atom_of_its_element": {"Zn 3d": 0.013, "Ga 4s": 0.099, "Ga 4p": 0.26, "Al 3p": 0.3}}, "structure": {"cell": {"a": 3.866, "b": 11.755, "c": 11.794}, "sites": [["Zn", "4c", 0, 0.0841, 0.25], ["Zn", "8f", 0, 0.0741, 0.5949], ["Ga", "8f", 0, 0.2637, 0.0877], ["Al", "4c", 0, 0.7592, 0.25], ["Al", "8f", 0, 0.4169, 0.5846]], "relaxed_in": "r²SCAN", "starting_structure": "a calculated one from the Alexandria database"}, "ground_state": {"method": "r²SCAN", "program": "our DFT code", "energy_above_hull_meV_per_atom": 100, "magnetic_order": "none"}, "notes_on_the_results": {"notes": ["Within 1.5 eV of the Fermi level the density of states, per eV and atom and averaged over about 0.1 eV, is highest (0.39) at the upper end of that range. Within 1.5 eV of the Fermi level it is lowest (0.29) at −1.05 eV."]}, "run_times": {"this_property": ["Our DFT code, r²SCAN single point with density of states (16 atoms, 300 k-points, 1,944-point k-mesh for the density of states): 34 s on 16 vCPUs (AMD EPYC)."]}}